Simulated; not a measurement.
{"formula": "Sr3AlP3", "space_group": "Cmce", "property": "point defect", "of": {"defect": "O on P's site", "site": ["P", "8f", 0, 0.2075, 0.4003]}, "method": {"name": "HSE06 supercell at one k-point, with the atoms held where r²SCAN+rVV10 left them after a search in PBEsol, and corrected for its size", "program": "VASP 6.6.1, with our DFT code for the band gap and the permittivities, and pydefect 0.10.1 for the correction"}, "notes": ["Charges from +1 to −1 were calculated, in a supercell of 56 atoms whose images lie 9.9 Å apart. There, at one mean-value k-point, away from Γ, VASP relaxed twelve defect structures with PBEsol, and then, with r²SCAN+rVV10, the best at each charge that the defect held. A relaxation stops, often at its first step in the second functional, once it is predicted to gain under 4 meV more in the first or 8 meV in the second, and that gain is counted. One that runs out of steps may have up to 50 meV left. The size correction (after Kumagai and Oba) uses a static permittivity of 14.5 to 16.3 by axis. Of two sites it is on the one that is lowest at a charge of +1, by 0.40 eV in PBEsol. Its other charges were started only there, and on another site its levels may differ.", "Only the nearest neighbours are listed, so longer bonds may be left out.", "The remaining notes are on the crystal's structure and ground state.", "The gap in r²SCAN+rVV10 is typically 20 to 30% too narrow, by our tests."], "caution": "Some of these results are doubtful; see the notes after them.", "values": {"host_band_gap_eV": 1.79, "stable_charges": [1, -1], "further_charges_may_be_stable": true, "transition_levels": [{"charges": "+1/-1", "above_valence_band_eV": 1.76, "below_conduction_band_eV": 0.04}]}, "structure": {"cell": {"a": 18.642, "b": 6.435, "c": 12.372}, "sites": [["Sr", "8f", 0, 0.1688, 0.1529], ["Sr", "16g", 0.1772, 0.1848, 0.8684], ["Al", "8d", 0.4159, 0, 0], ["P", "8f", 0, 0.2075, 0.4003], ["P", "16g", 0.1576, 0.2004, 0.6189]], "relaxed_in": "r²SCAN+rVV10", "starting_structure": "a calculated one from the Alexandria database"}, "ground_state": {"method": "r²SCAN+rVV10", "program": "our DFT code", "energy_above_hull_meV_per_atom": 0, "magnetic_order": "none"}, "notes_on_the_results": {"notes": ["VASP then ran HSE06 on three of the defect's structures and on the perfect cell, with the atoms held. Those are the states that were stable in r²SCAN or might become so, and the hybrid hasn't tested any other charge. The valence-band top is the perfect cell's highest level, moved by r²SCAN's step from its k-point to the true top, and the gap of 1.8 eV is HSE06's by our DFT code.", "As the Fermi level rises through the gap, the defect's charge goes from +1 to −1. (+1/−1) lies 1.76 eV above the valence-band top and 0.04 eV below the conduction-band bottom. It takes more than one electron at once, but there the charge 0 lies 0.00 eV higher by a hydrogen-like estimate, so near that a negative U isn't shown.", "Counting from the valence-band top, the study from r²SCAN+rVV10's energies, in the same gap, has (+1/−1) at 1.73 eV.", "At a charge of +1, it has 2 Al at 1.85 Å and 2 Sr at 2.84 to 2.97 Å, where P had 2 Al at 2.40 Å and 5 Sr at 3.04 to 3.40 Å (of which 3 Sr are now 3.63 to 3.77 Å away), and lies 0.6 Å off the site. At a charge of −1, it has 1 Al at 1.79 Å and 3 Sr at 2.38 to 2.46 Å, where P had 2 Al at 2.40 Å and 5 Sr at 3.04 to 3.40 Å (of which 2 Sr are now 4.05 to 4.55 Å away and 1 Al is now 3.67 Å away), and lies 1.3 Å off the site, and one Al atom has moved 1.0 Å towards the defect's site.", "The level (+1/−1) lies so near the conduction-band bottom that the charge −1 may not be stable.", "The remaining notes are on the crystal's structure and ground state.", "Learned potentials relaxed some other structures of this formula and put them higher, and DFT didn't calculate them, so one may still be lower."], "on_the_method": {"known_error": "Twenty donors' levels were 0.13 eV from measured ones on average, but the eight deeper than 0.1 eV were 0.3 off and the worst 1.2."}}, "run_times": {"this_property": ["Our DFT code, r²SCAN single point (28 atoms, 12 k-points): 15 s on 4 vCPUs (AMD EPYC).", "Our DFT code, r²SCAN single point (28 atoms, 48 k-points): 19 s on 16 vCPUs (AMD EPYC).", "Our DFT code, r²SCAN single point with band energies (28 atoms, 12 k-points, bands at 31 k-points): 17 s on 16 vCPUs (AMD EPYC).", "Our DFT code, r²SCAN single point with band energies (28 atoms, 12 k-points, bands at 4 k-points): 19 s on 4 vCPUs (AMD EPYC).", "Our DFT code, HSE06 single point (28 atoms, 12 k-points): 90 s on 32 vCPUs (AMD EPYC).", "Our DFT code, r²SCAN single point with band energies (28 atoms, 45 k-points, bands at 4 k-points): 10 s on 16 vCPUs (AMD EPYC).", "Our DFT code, r²SCAN DFPT Γ-point phonons, permittivity and Born charges with their ground state (28 atoms, 45 k-points, further k-points of its own for the field's response): 3.6 min on 16 vCPUs (AMD EPYC).", "pydefect, finite-size charge corrections, 13 runs: 2 to 4 s each on 4 vCPUs, summing to 37 s.", "Its runs, timed or not, include those on the perfect crystal, and the semilocal search for the defect's structures."]}}